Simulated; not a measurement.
{"formula": "BrF4·2HF", "space_group": "Pc", "property": "relaxed structure and formation energy", "method": {"name": "r²SCAN+rVV10", "program": "dft", "known_error": "On molecular and organic crystals with hydrogen in our tests, none with a Hubbard U, it put 14 formation energies 0.1 eV per atom below their measured enthalpies, and made volumes 5% too small, on average. Its competing phases and elements may have used any of our builds. Put on one zero, their energies agreed within 0.13 meV per atom in nine of ten, but about one magnetic run in fifty ended in another state."}, "notes": ["DFT took every step of the relaxation. No distortion of lower symmetry was looked for, except any that an order of spins or orbitals brings, so the crystal may be unstable against one.", "The hull is built from a list of measured and predicted phases of these elements, in the same method. Most of those were relaxed by a learned potential and then loosely by DFT, which in a few left the potential's cell as it was.", "The formation energy leaves out zero-point energy, which matters with so much hydrogen.", "The cohesive energy is relative to free atoms, and not to free molecules.", "A label such as H1 counts that element's sites, in the structure's order.", "Our list of phases has no other structure of this formula, so none was compared.", "Its gap is called direct or indirect in the zone of the magnetic cell, which is twice as large as the crystal's primitive cell and folds its bands.", "r²SCAN+rVV10 can choose the wrong magnetic order, or give one to a crystal that really has none."], "caution": "Some of these results are doubtful; see the notes after them.", "values": {"formation_energy_eV_per_atom": -1.236, "energy_above_hull_meV_per_atom": 69, "cohesive_energy_eV_per_atom": 2.51, "band_gap_eV": 1.29, "gap_is_direct": false, "least_direct_gap_eV": 1.44, "density_g_per_cm3": 2.9, "volume_Å3_per_atom": 12.45, "magnetic_order": "antiferromagnetic", "kind_of_order_is_decided_in_this_method": true, "net_moment_μB_per_formula_unit": 0.0, "dimensions_of_bonding": 0, "is_polar": true, "nearest_neighbours_Å": {"H–F": 0.97, "Br–F": 1.82}, "neighbours": {"H1 and H2": "1 F at 0.97 Å, facing 1 F at 1.48 to 1.50 Å (F–H···F 177 to 178°)", "Br": "4 F (2 at 1.82 and 2 at 1.83 Å) [BrF₄ square]", "F1 and F6": "1 H at 0.97 Å", "F2, F3, F4 and F5": "1 Br at 1.82 to 1.83 Å"}, "lowest_mixture_of_other_formulas": [{"formula": "HF", "space_group": "Cmc2_1", "share_of_atoms": 0.444, "formation_energy_eV_per_atom": -1.678, "structure_is_from": "our own calculations"}, {"formula": "BrF5", "space_group": "P-1", "share_of_atoms": 0.333, "formation_energy_eV_per_atom": -1.036, "structure_is_by_analogy": true}, {"formula": "BrF3", "space_group": "Cmc2_1", "share_of_atoms": 0.222, "formation_energy_eV_per_atom": -0.96, "structure_is_from": "the Materials Project"}], "energy_above_that_mixture_meV_per_atom": 69}, "structure": {"cell": {"a": 4.225, "b": 4.133, "c": 12.975, "beta": 98.52}, "sites": [["H", "2a", 0, 0.1216, 0], ["H", "2a", 0.0739, 0.3757, 0.5038], ["Br", "2a", 0.496, 0.2931, 0.2439], ["F", "2a", 0.1963, 0.4249, 0.0148], ["F", "2a", 0.2607, 0.1312, 0.3383], ["F", "2a", 0.3911, 0.066, 0.6635], ["F", "2a", 0.6855, 0.4248, 0.8414], ["F", "2a", 0.8189, 0.3732, 0.168], ["F", "2a", 0.879, 0.0777, 0.4908]], "relaxed_in": "r²SCAN+rVV10", "before_relaxation": {"source": "a calculated one from the Alexandria database", "space_group": "P2_1/c", "cell": {"a": 4.772, "b": 3.791, "c": 16.428, "beta": 104.06}, "sites": [["H", "4e", 0.4796, 0.1602, 0.748], ["Br", "2a", 0, 0, 0], ["F", "4e", 0.1191, 0.6378, 0.9376], ["F", "4e", 0.3512, 0.5623, 0.2358], ["F", "4e", 0.3564, 0.5123, 0.5761]]}}, "notes_on_the_results": {"notes": ["The crystal's relaxation began in space group P2_1/c with 18 atoms in the primitive cell, and didn't keep that symmetry.", "The strongest bonds, judged by their lengths, form separate BrF₄ and HF groups, and the shortest contact between those is H–F at 1.48 Å. That joins two of one kind of part, and not parts of different kinds. Between atoms other than H it is F–F at 2.45 Å.", "Started from a learned potential's guess instead, DFT relaxes the crystal into another form, which isn't clearly lower.", "The formation energy is relative to H₂ molecules, solid Br₂ and F₂ molecules.", "Against the structure on which the magnetic orders were first compared, the lowest one's relaxation shifts atoms by up to 0.25 Å.", "Where a spin is spread over several atoms, as here, the gap in r²SCAN+rVV10 was typically about half of HSE06's in our tests."]}, "run_times": {"relaxation_and_ground_state": ["The learned potential PET-MAD, first guess at the structure, which DFT may not use (18 atoms): 27 s on 4 vCPUs (AMD EPYC).", "r²SCAN+rVV10 single point, 49 runs: from 5 s (18 atoms, 84 k-points, spin-polarised, light settings) to 36 s (36 atoms, 48 k-points, spin-polarised, light settings) on 16 vCPUs, summing to 10 min.", "r²SCAN+rVV10 single point, 2 runs (18 atoms): 8 s (60 k-points, light settings) and 21 s (32 k-points, spin-polarised) on 4 vCPUs (Intel Xeon).", "r²SCAN+rVV10 relaxation, 23 runs: from 8 s (18 atoms, 84 k-points, spin-polarised, 2 steps) to 2.4 min (36 atoms, 48 k-points, spin-polarised, 22 steps) on 16 vCPUs (Intel Xeon), summing to 13 min.", "r²SCAN+rVV10 single point with band energies, 2 runs (36 atoms, 84 k-points, spin-polarised): 62 s (bands at 60 k-points) and 72 s (bands at 97 k-points) on 16 vCPUs (Intel Xeon).", "Together these used 7.0 vCPU-hours."]}}